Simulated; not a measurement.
{"formula": "C7H7LiO4", "space_group": "P2_1/c", "property": "point defect", "of": {"defect": "O vacancy", "site": ["O", "4e", 0.2353, 0.0538, 0.2519]}, "method": {"name": "DD-RSH-CAM supercell at one k-point, with the atoms held where r²SCAN+rVV10 left them after a search in PBEsol, and corrected for its size", "program": "VASP 6.6.1, with our DFT code for the band gap and the permittivities, and pydefect 0.10.1 for the correction", "known_error": "Seven anion vacancies' levels were 0.2 eV from measured ones on average."}, "notes": ["Only the nearest neighbours are listed, so longer bonds may be left out.", "In our tests on nine oxides of Zn, Cd or main-group metals, DD-RSH-CAM's gap was always wider than the measured one, by 0.7 eV on average. So this gap may be too wide, and levels may lie nearer one edge or both than is given.", "The remaining notes are on the crystal's structure and ground state.", "The gap in r²SCAN+rVV10 is typically 20 to 30% too narrow, by our tests."], "caution": "Some of these results are doubtful; see the notes after them.", "values": {"host_band_gap_eV": 6.2, "stable_charges": [0], "transition_levels": []}, "structure": {"cell": {"a": 12.871, "b": 4.673, "c": 12.708, "beta": 109.86}, "sites": [["Li", "4e", 0.0037, 0.0501, 0.3523], ["H", "4e", 0.0959, -0.0215, 0.8491], ["H", "4e", 0.142, 0.2192, 0.7897], ["H", "4e", 0.1816, 0.6048, 0.7142], ["H", "4e", 0.2864, 0.5833, 0.4201], ["H", "4e", 0.3888, 0.0628, 0.7808], ["H", "4e", 0.4401, 0.2303, 0.4696], ["H", "4e", 0.488, -0.034, 0.6497], ["C", "4e", 0.1549, 0.7183, 0.5386], ["C", "4e", 0.2509, 0.5212, 0.5711], ["C", "4e", 0.2837, 0.118, 0.1757], ["C", "4e", 0.309, 0.0347, 0.9982], ["C", "4e", 0.3673, 0.177, 0.7019], ["C", "4e", 0.3949, 0.2298, 0.0261], ["C", "4e", 0.4224, 0.1235, 0.6274], ["O", "4e", 0.0737, 0.1379, 0.7946], ["O", "4e", 0.1136, 0.7035, 0.938], ["O", "4e", 0.1165, 0.7061, 0.1145], ["O", "4e", 0.2353, 0.0538, 0.2519]], "relaxed_in": "r²SCAN+rVV10", "starting_structure": "a measured one from the Crystallography Open Database"}, "ground_state": {"method": "r²SCAN+rVV10", "program": "our DFT code", "energy_above_hull_meV_per_atom": 133, "magnetic_order": "none"}, "notes_on_the_results": {"notes": ["Charges from +2 to −2 were calculated, in a supercell of 152 atoms whose images lie 9.3 Å apart. There, at one mean-value k-point, away from Γ, VASP relaxed nine defect structures with PBEsol, and then, with r²SCAN+rVV10, the best at each charge that the defect held. A relaxation stops, often at its first step in the second functional, once it is predicted to gain under 4 meV more in the first or 8 meV in the second, and that gain is counted. One that runs out of steps may have up to 50 meV left. The size correction (after Kumagai and Oba) uses a static permittivity of 3.3 to 4.3 by axis. Of three sites it is on the one that is lowest at a charge of 0, by 1.29 and 2.36 eV in PBEsol. Its other charges were started only there, and on another site its levels may differ. Of the four sites that O has, only three were calculated.", "VASP then ran DD-RSH-CAM on one of the defect's structures and on the perfect cell, with the atoms held. Those are the states that were stable in r²SCAN or might become so, and the hybrid hasn't tested any other charge. The valence-band top is the perfect cell's highest level, moved by r²SCAN's step from its k-point to the true top, and the gap of 6.2 eV is DD-RSH-CAM's by our DFT code. DD-RSH-CAM's share of exact exchange falls from 100% at short range to 38% at long range, which is the inverse of the crystal's electronic permittivity, and is half way between at 0.4 Å.", "The defect is neutral at every Fermi level, with no level found in the gap. No positive state was found to be stable in the gap. No negative state was found to be stable in the gap.", "Counting from the valence-band top, the study from r²SCAN+rVV10's energies, in HSE06's gap of 4.3 eV, has no level in the gap.", "At a charge of 0, one H atom nearby moves 1.1 Å, into the empty site, and then has 1 C at 1.09 Å.", "At a charge of 0, DD-RSH-CAM leaves a force of 1.0 eV/Å, net of any in the perfect cell, on an atom, so that state might gain up to some tenths of an eV by relaxing."]}, "run_times": {"this_property": ["Our DFT code, r²SCAN DFPT permittivity and Born charges with their ground state (76 atoms, 16 k-points, further k-points of its own for the field's response): 46 s on 16 vCPUs (AMD EPYC).", "Our DFT code, RPA@r²SCAN dielectric matrix at one q-point with its ground state (76 atoms, 2 k-points, 2,999 empty bands, 100 eV screening cutoff): 6.3 min on 16 vCPUs (AMD EPYC).", "Our DFT code, DD-RSH-CAM single point (76 atoms, 12 k-points): 3.0 min on 32 vCPUs (AMD EPYC).", "Our DFT code, r²SCAN single point, 2 runs (76 atoms): 10 s (16 k-points) and 19 s (60 k-points) on 16 vCPUs (AMD EPYC).", "Our DFT code, r²SCAN single point with band energies, 3 runs (76 atoms): from 11 s (16 k-points, bands at 5 k-points) to 23 s (16 k-points, bands at 55 k-points) on 16 vCPUs (AMD EPYC), summing to 52 s.", "Our DFT code, HSE06 single point (76 atoms, 12 k-points): 2.0 min on 32 vCPUs (AMD EPYC).", "Our DFT code, r²SCAN DFPT Γ-point phonons, permittivity and Born charges with their ground state (76 atoms, 16 k-points, further k-points of its own for the field's response): 4.2 min on 16 vCPUs (AMD EPYC).", "pydefect, finite-size charge corrections, 6 runs: 3 to 11 s each on 4 vCPUs, summing to 26 s.", "Its runs, timed or not, include those on the perfect crystal, and the semilocal search for the defect's structures."]}}